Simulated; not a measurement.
{"formula": "Na3Co(CO3)(PO4)", "space_group": "P2_1", "property": "piezoelectric response", "method": {"name": "r²SCAN+U (U = 2.3 eV on Co), from the Berry phases and stresses of strained cells, the Born charges and the vibrations at Γ, at 0 K, with those charges from Berry phases, and with the electronic permittivity in HSE06, in its magnetic order and averaged over that order's domains", "program": "dft", "known_error": "In our tests of r²SCAN on three crystals like wurtzite, d₃₃ was 2 to 20% from the measured one, and a soft crystal's coefficients, or those whose electrons' and atoms' parts largely cancel, can be much further off; none of those tests was on a magnet."}, "notes": ["Perturbation theory here doesn't take r²SCAN with spin, so the electronic permittivity, on which k² and g rest in part, is HSE06's. In our tests HSE06's electronic permittivity was 5% below the measured one in MnO, and 7 to 25% below PBEsol+U's in four oxides.", "The coefficients are the independent ones of one structural domain, in Voigt's notation, with x along a and y in the plane of a and b. e is for a held strain, and d for a free crystal. Both change sign in the inverted crystal.", "The remaining notes are on the crystal's structure and ground state.", "In our tests on oxides, the gap in r²SCAN with a U missed measured ones by 0.5 eV on average, and was about as often too wide as too narrow.", "r²SCAN+U can choose the wrong magnetic order, or give one to a crystal that really has none.", "With a U, an order of the d orbitals can distort a crystal far more than it really does."], "caution": "Some of these results are doubtful; see the notes after them.", "values": {"largest_longitudinal_e_C_per_m2": 0.12, "largest_longitudinal_d_pC_per_N": 1.2, "largest_shear_d_pC_per_N": 1.9, "size_of_hydrostatic_d_pC_per_N": 0.8, "largest_longitudinal_g_mV_m_per_N": 20.4, "largest_thickness_coupling_k2_percent": 0.2, "largest_shear_thickness_coupling_k2_percent": 0.1, "largest_clamped_film_e31f_C_per_m2": 0.08, "largest_harvesting_figure_GPa": 0.12, "e_C_per_m2": {"e14": 0.0, "e16": -0.01, "e21": 0.02, "e22": 0.12, "e23": -0.01, "e25": 0.03, "e34": 0.0, "e36": 0.0}, "d_pC_per_N": null, "elastic_constants_GPa": {"C11": 112, "C12": 28.4, "C13": 50.9, "C22": 119, "C23": 60.0, "C33": 154, "C44": 3.0, "C55": 40.9, "C66": 28.7, "C15": 7.2, "C25": 4.0, "C35": -0.3, "C46": 0.8}}, "structure": {"cell": {"a": 5.103, "b": 6.612, "c": 8.879, "beta": 90.35}, "sites": [["Na", "2a", 0.2327, 0, 0.0814], ["Na", "2a", 0.2494, 0.2514, 0.7364], ["Na", "2a", 0.2487, 0.7469, 0.7364], ["Co", "2a", 0.2176, 0.5035, 0.3561], ["C", "2a", 0.2723, 0.4997, 0.0624], ["P", "2a", 0.2969, 0.9994, 0.4135], ["O", "2a", 0.0483, 0.5031, 0.1293], ["O", "2a", 0.1613, 0.9973, 0.5671], ["O", "2a", 0.2198, 0.1859, 0.3187], ["O", "2a", 0.2226, 0.8132, 0.3166], ["O", "2a", 0.2834, 0.4991, 0.9181], ["O", "2a", 0.4024, 0.4984, 0.5598], ["O", "2a", 0.4828, 0.4965, 0.1431]], "relaxed_in": "r²SCAN+U (U = 2.3 eV on Co)", "starting_structure": "a calculated one from the Materials Project"}, "ground_state": {"method": "r²SCAN+U", "program": "dft", "energy_above_hull_meV_per_atom": 0, "magnetic_order": "antiferromagnetic"}, "notes_on_the_results": {"notes": ["Strain coefficients, for a free crystal, as calculated but too unsure to count: d₁₄ = 0.3, d₁₆ = −0.3, d₂₁ = 0.1, d₂₂ = 1.2, d₂₃ = −0.6, d₂₅ = 0.7, d₃₄ = −1.5 and d₃₆ = −0.1 pC/N.", "The longitudinal e is largest in size along b, at +0.12 C/m². Of that, 0.00 comes from the electrons with the atoms held, and +0.12 from the atoms' shifts, to which the vibration at 1015 cm⁻¹ (59% O and 41% P, by kinetic energy) gives +0.07.", "A plate's most nearly longitudinal thickness vibration has a coupling k² of up to 0.2%, with the plate's normal along b. Along it, the static permittivity with the cell held is 6.7, and the stiffness against stretching is 119 GPa. A shear thickness vibration's k² is up to 0.1%, with the normal along (x, y, z) = (−0.16, 0.76, 0.63). Its motion is along (x, y, z) = (0.46, 0.65, −0.61), with an e of 0.06 C/m² in size and a stiffness at zero field of 39.3 GPa. The static permittivity along that normal is 6.7.", "In a film that its substrate holds in the plane, the transverse coefficient e₃₁,f, which is the charge on its faces for a stretch in the plane, is up to 0.08 C/m² in size, with the film's normal along b. With that normal, e₃₁,f is −0.08 C/m² for a stretch along (x, y, z) = (−0.35, 0.00, 0.94), against +0.01 for one across that. Of the −0.08, 0.00 comes from the electrons with the atoms held, and −0.08 from the atoms' shifts, to which the vibration at 278 cm⁻¹ (48% O, 31% Na and 12% Co, by kinetic energy) gives −0.09. The harvesting figure e₃₁,f²/ε is up to 0.12 GPa, with the normal along b, where the film's relative permittivity is 6.8.", "The strain coefficients d are too unsure to count one by one, since together they would change by more than a quarter with C₁₁, C₂₂, … C₆₆ each 1 GPa stiffer and the vibrations stiffer by their likely error. Most of that change comes from the vibrations, the lowest of which is at 66 cm⁻¹. The largest longitudinal d is less sensitive, and is 1.2 pC/N in size, with the field along b. A plate's largest voltage coefficient g is less sensitive, and is 20.4 mV m/N in size, with the field along b. The largest shear coefficient is less sensitive, and is 1.9 pC/N in size, with the field along (x, y, z) = (−0.19, 0.86, 0.48). The hydrostatic coefficient, which is the polarisation that an equal pressure on all sides gives, is less sensitive, and is 0.8 pC/N in size. For a field along the polar axis, in whichever sense gives the larger result, the least of the three principal strain coefficients is −0.7 pC/N. That is no further from zero than its error of 0.8 pC/N, so its sign isn't settled.", "Without the outer atoms of its molecular groups or complex anions, the crystal is within 0.2 Å of having an inversion centre. So the effect rests on the orientation that those have here.", "A comparison in PBEsol, with a U of 3.32 eV on Co, on the crystal relaxed again, gave no result. One of its runs stopped before its end. That relaxation, and any run in PBEsol with phonons or Berry phases, count in this record's times, but not in its values.", "The remaining notes are on the crystal's structure and ground state.", "The crystal's structure is within 0.1 Å of space group P2_1/m.", "The crystal's relaxation began in space group P2_1/m with 26 atoms in the primitive cell, and didn't keep that symmetry."]}, "run_times": {"this_property": ["r²SCAN+U finite-difference Γ-point phonons with their ground state (52 atoms, 16 k-points, spin-polarised): 3.5 h on 16 vCPUs (AMD EPYC).", "r²SCAN+U single point with Berry-phase polarisation, 170 runs (52 atoms, 3×3×3 k-mesh, spin-polarised): 49 s to 1.9 min each on 16 vCPUs, summing to 3.3 h.", "HSE06 single point (52 atoms, 8 k-points, spin-polarised): 25 min on 16 vCPUs (AMD EPYC).", "HSE06 DFPT permittivity and Born charges with their ground state (52 atoms, 8 k-points, further k-points of its own for the field's response, spin-polarised): 12 min on 32 vCPUs (AMD EPYC).", "PBEsol+U single point, 2 runs (52 atoms, 16 k-points, spin-polarised): 28 to 36 s each on 16 vCPUs (AMD EPYC).", "PBEsol+U search for the lowest filling of the orbitals (52 atoms, 8 k-points, spin-polarised, light settings): 4.7 min on 16 vCPUs (AMD EPYC).", "PBEsol+U relaxation, 2 runs (52 atoms, spin-polarised): 79 s (16 k-points, 10 steps) and 1.7 min (72 k-points, 2 steps) on 16 vCPUs (AMD EPYC).", "PBEsol+U single point with band energies, 2 runs (52 atoms, 72 k-points, spin-polarised): 2.1 min (bands at 46 k-points) and 3.6 min (bands at 95 k-points) on 16 vCPUs (AMD EPYC).", "PBEsol+U DFPT Γ-point phonons, permittivity and Born charges with their ground state, unfinished (52 atoms, 3×3×3 k-mesh, spin-polarised): 10 h on 16 vCPUs (AMD EPYC).", "Together these used 285 vCPU-hours."]}}